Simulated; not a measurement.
{"formula": "SrPd2Bi", "space_group": "Pmmn", "property": "relaxed structure and formation energy", "method": {"name": "r²SCAN+rVV10", "program": "dft"}, "notes": ["A learned potential took the relaxation's first steps, and DFT finished it. No distortion of lower symmetry was looked for, except any that an order of spins or orbitals brings, so the crystal may be unstable against one.", "The values with spin–orbit coupling rest on a further run, with no atom moved. All the others leave it out. In our tests on four compounds of Pb, formation energies lay 0.12 eV per atom below measured enthalpies on average without the coupling, and 0.03 below with it.", "The hull is built from a list of measured and predicted phases of these elements, in the same method. Most of those were relaxed by a learned potential and then loosely by DFT, which in a few left the potential's cell as it was.", "In our tests the cohesive energies of 22 transition metals missed by 0.4 eV per atom on average, and a compound carries its elements' errors in proportion.", "Without spin–orbit coupling, which lowers free atoms of Tl, Pb, Bi and Po, the cohesive energy is too high.", "The states at the Fermi level are averaged over about 0.1 eV.", "The formation energy is relative to fcc Sr (ferromagnetic in r²SCAN+rVV10, unlike the real metal; the moments lower that metal by about 8 meV per Sr atom), fcc Pd (ferromagnetic in r²SCAN+rVV10, unlike the real metal; the moments lower that metal by about 10 meV per Pd atom) and rhombohedral Bi."], "structure": {"origin_choice": 2, "cell": {"a": 4.751, "b": 7.07, "c": 5.703}, "sites": [["Sr", "2a", 0.25, 0.25, 0.1554], ["Pd", "4e", 0.25, 0.0465, 0.6227], ["Bi", "2b", 0.25, 0.75, 0.2961]], "relaxed_in": "r²SCAN+rVV10", "before_relaxation": {"source": "a calculated one from the Alexandria database", "space_group": "Pmmn", "origin_choice": 2, "cell": {"a": 4.824, "b": 7.305, "c": 5.741}, "sites": [["Sr", "2a", 0.25, 0.25, 0.1555], ["Pd", "4e", 0.25, 0.0473, 0.6287], ["Bi", "2b", 0.25, 0.75, 0.3167]]}}, "values": {"formation_energy_eV_per_atom": -0.637, "energy_above_hull_meV_per_atom": 41, "cohesive_energy_eV_per_atom": 3.98, "band_gap_eV": 0.0, "states_at_fermi_level_per_eV_per_atom": 0.52, "unenhanced_sommerfeld_coefficient_mJ_per_K2_per_mol_of_atoms": 1.24, "density_g_per_cm3": 8.83, "volume_Å3_per_atom": 23.94, "magnetic_order": "none", "formation_energy_with_spin_orbit_eV_per_atom": -0.603, "band_gap_with_spin_orbit_eV": 0.0, "states_at_fermi_level_with_spin_orbit_per_eV_per_atom": 0.52, "dimensions_of_bonding": 3, "is_polar": false, "nearest_neighbours_Å": {"Pd–Bi": 2.8, "Sr–Pd": 3.03}, "neighbours": {"Sr": "8 Pd (2 at 3.03, 2 at 3.36 and 4 at 3.41 Å) and 4 Bi (2 at 3.50 and 2 at 3.62 Å) [2 more Bi at 3.93 Å]", "Pd": "3 Bi (1 at 2.80 and 2 at 2.82 Å), 3 Pd (2 at 2.83 and 1 at 2.88 Å) and 4 Sr (1 at 3.03, 1 at 3.36 and 2 at 3.41 Å)", "Bi": "6 Pd (2 at 2.80 and 4 at 2.82 Å) and 4 Sr (2 at 3.50 and 2 at 3.62 Å) [2 more Sr at 3.93 Å]"}, "lowest_mixture_of_other_formulas": [{"formula": "SrPdBi", "space_group": "Pnma", "share_of_atoms": 0.469, "formation_energy_eV_per_atom": -0.833, "structure_is_by_analogy": true}, {"formula": "Sr2Pd9Bi3", "space_group": "Cmcm", "share_of_atoms": 0.438, "formation_energy_eV_per_atom": -0.483, "structure_is_from": "Alexandria"}, {"formula": "SrPd2", "space_group": "Fd-3m", "share_of_atoms": 0.094, "formation_energy_eV_per_atom": -0.652, "structure_is_from": "the Materials Project"}], "energy_above_that_mixture_meV_per_atom": 26}, "notes_on_the_results": {"notes": ["The crystal lies 41 meV per atom above another structure of this formula, one built by analogy with a form of SrPd₂Ge, in space group Pna2_1. That structure has a formation energy of −0.677 eV per atom and 23.1 Å³ per atom, and is listed with 16 atoms in its primitive cell. On its own mesh of k-points, that structure's gap is zero in r²SCAN+rVV10.", "The relaxed crystal is itself among the listed phases, one from Alexandria.", "No lower state came from starting with parallel spins."], "on_the_method": {"known_error": "On compounds with a large volume per atom in our tests, it missed measured formation enthalpies by 0.06 eV per atom and volumes by 1.7% on average. Its competing phases and elements may have used any of our builds. Put on one zero, their energies agreed within 0.13 meV per atom in nine of ten, but about one magnetic run in fifty ended in another state."}}, "run_times": {"relaxation_and_ground_state": ["The learned potential PET-MAD, first guess at the structure, which DFT may not use (8 atoms): 19 s on 4 vCPUs (Intel Xeon).", "r²SCAN+rVV10 single point, 4 runs (8 atoms): from 10 s (160 k-points, light settings) to 16 s (160 k-points, spin-polarised, light settings) on 4 vCPUs (AMD EPYC), summing to 53 s.", "r²SCAN+rVV10 single point (8 atoms, 480 k-points): 10 s on 16 vCPUs (AMD EPYC).", "r²SCAN+rVV10 relaxation, 2 runs (8 atoms, 5 steps): 9 s (200 k-points) and 15 s (480 k-points) on 16 vCPUs (AMD EPYC).", "r²SCAN+rVV10 single point with band energies (8 atoms, 240 k-points, bands at 220 k-points): 11 s on 16 vCPUs (AMD EPYC).", "r²SCAN+rVV10 single point with density of states (8 atoms, 96 k-points, 768-point k-mesh for the density of states): 11 s on 16 vCPUs (AMD EPYC).", "r²SCAN+rVV10+SOC single point with density of states (8 atoms, 96 k-points, 768-point k-mesh for the density of states): 30 s on 16 vCPUs (AMD EPYC).", "Together these used 28 vCPU-minutes."]}}